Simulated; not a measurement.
{"formula": "Sc2Pt2Ga3Si", "space_group": "Cm", "property": "plasma frequency and Fermi velocity", "method": {"name": "r²SCAN", "program": "The DFT code and BoltzTraP2 26.3.1", "known_error": "In our tests on 28 metals, its plasma frequencies missed the measured ones by 13% in the median and were mostly too high, most of all in the magnets Fe and FeSn, at 1.7 and 2.6 times the measured."}, "notes": ["BoltzTraP2 interpolated the bands from 396 irreducible k-points. The sums over the Fermi surface are at 300 K, without spin–orbit coupling. The plasma frequency is Drude's, unscreened. All electrons are taken to have one mean free path λ, which isn't calculated. Correlations that make electrons heavier are left out."], "structure": {"cell": {"a": 9.737, "b": 4.203, "c": 6.452, "beta": 90.67}, "sites": [["Sc", "2a", 0, 0, 0], ["Sc", "2a", 0.1664, 0, 0.5074], ["Pt", "2a", 0.2835, 0, 0.9856], ["Pt", "2a", 0.877, 0, 0.5093], ["Ga", "2a", 0.4512, 0, 0.2966], ["Ga", "2a", 0.467, 0, 0.702], ["Ga", "2a", 0.7089, 0, 0.2033], ["Si", "2a", 0.7186, 0, 0.8016]], "relaxed_in": "r²SCAN", "starting_structure": "a calculated one from the Open Quantum Materials Database"}, "values": {"plasma_frequency_eV": 3.57, "rms_fermi_velocity_1e5_m_per_s": 5.61, "resistivity_times_mean_free_path_1e-16_ohm_m2": 23.6, "lowest_plasma_frequency_eV": 2.51, "highest_plasma_frequency_eV": 4.3, "resistivity_times_mean_free_path_along_best_axis_1e-16_ohm_m2": 16.8, "resistivity_times_mean_free_path_along_worst_axis_1e-16_ohm_m2": 39.7}, "ground_state": {"method": "r²SCAN", "program": "dft", "energy_above_hull_meV_per_atom": 11, "magnetic_order": "none"}, "notes_on_the_results": {"notes": ["The plasma frequency is 4.30 eV along b, 3.66 at 2° from the normal to the bc plane and 2.51 at 2° from c, with a root mean square of 3.57. On their own k-mesh, these sums have 0.26 states per eV and atom at the Fermi level.", "The resistivity times λ is 16.8 × 10⁻¹⁶ Ω m² along b, 23.6 along a and 39.7 along c, with a harmonic mean of 23.6."]}, "run_times": {"this_property": ["r²SCAN single point with band energies, 3 runs (8 atoms, 320 k-points): from 11 s (bands at 164 k-points) to 18 s (bands at 320 k-points) on 16 vCPUs (AMD EPYC), summing to 47 s.", "BoltzTraP2, band interpolation and Boltzmann transport, 2 runs (8 atoms, 6 bands): 8 s (164 irreducible k-points) and 8 s (396 irreducible k-points) on 4 vCPUs (Intel Xeon).", "Together these used 14 vCPU-minutes."]}}